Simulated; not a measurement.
{"formula": "Ca2LaBiN", "space_group": "P4/mmm", "property": "electric field gradients and quadrupole couplings", "method": {"name": "r²SCAN+rVV10", "program": "dft", "known_error": "In our tests on 74 crystals, 83 quadrupole couplings of various elements lay typically 10% from the measured ones, and within 25% four times in five, though small ones can be far off."}, "notes": ["The gradients are for atoms at rest. Vzz is the tensor's principal value of largest size. A coupling is the size of eQVzz/h, for the isotope's tabulated quadrupole moment Q (Stone, IAEA, INDC(NDS)-0833, 2021, and for Bi arXiv:2503.19488). The gradients are calculated with harder PAW data than usual, which can change the gradients at elements other than Bi by about a tenth.", "Spin–orbit coupling is left out, which can move the gradients at and beside Bi. In our tests it moved some heavy elements' by next to nothing, and Bi's in Bi₂Se₃ by over half."], "caution": "Some of these results are doubtful; see the notes after them.", "structure": {"cell": {"a": 4.929, "c": 5.022}, "sites": [["Ca", "2e", 0, 0.5, 0.5], ["La", "1a", 0, 0, 0], ["Bi", "1c", 0.5, 0.5, 0], ["N", "1b", 0, 0, 0.5]], "relaxed_in": "r²SCAN+rVV10", "starting_structure": "a calculated one from the Alexandria database"}, "values": {"sites": {"Ca": {"Vzz_1e21_V_per_m2": -7.73, "asymmetry": 0.05, "isotope": "43Ca", "quadrupole_coupling_size_MHz": 7.63, "highest_NQR_line_MHz": 1.63}, "La": {"Vzz_1e21_V_per_m2": -32.2, "asymmetry": 0.0, "isotope": "139La", "quadrupole_coupling_size_MHz": 160, "highest_NQR_line_MHz": 34.3}, "Bi": {"Vzz_1e21_V_per_m2": 13.8, "asymmetry": 0.0, "Vzz_axis": "along c", "isotope": "209Bi", "quadrupole_coupling_size_MHz": 141, "highest_NQR_line_MHz": 23.5}, "N": {"Vzz_1e21_V_per_m2": -3.04, "asymmetry": 0.0, "isotope": "14N", "quadrupole_coupling_size_MHz": 1.5, "highest_NQR_line_MHz": 1.13}}}, "ground_state": {"method": "r²SCAN+rVV10", "program": "dft", "energy_above_hull_meV_per_atom": 59, "magnetic_order": "none"}, "notes_on_the_results": {"notes": ["By Löwdin's projections, Bi's p orbital along the axis of Vzz holds 1.34 electrons, and the two across it 1.30 each on average. These counts move charge from anions to cations, so they compare only between sites with like neighbours, and to about 0.03 electron. In our tests an imbalance of under 0.2 electron followed the gradient poorly.", "At Ca, La and N, a coarser mesh of k-points may change the gradient by up to a quarter, or by 0.04 × 10²¹ V/m² where it is small."]}, "run_times": {"this_property": ["r²SCAN+rVV10 single point with electric field gradients (5 atoms, 3,168 k-points, 800 eV cutoff): 23 s on 16 vCPUs (AMD EPYC).", "r²SCAN+rVV10 single point with electric field gradients (5 atoms, 1,458 k-points, 800 eV cutoff): 38 s on 4 vCPUs (AMD EPYC).", "r²SCAN+rVV10 single point (5 atoms, 686 k-points): 17 s on 4 vCPUs (AMD EPYC).", "Together these used 9.8 vCPU-minutes."]}}